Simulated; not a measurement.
{"formula": "HfCu9In2", "space_group": "R-3m", "property": "plasma frequency and Fermi velocity", "method": {"name": "r²SCAN", "program": "The DFT code and BoltzTraP2 26.3.1", "known_error": "In our tests on 28 metals, its plasma frequencies missed the measured ones by 13% in the median and were mostly too high, most of all in the magnets Fe and FeSn, at 1.7 and 2.6 times the measured."}, "notes": ["BoltzTraP2 interpolated the bands from 2480 irreducible k-points. The sums over the Fermi surface are at 300 K, without spin–orbit coupling. The plasma frequency is Drude's, unscreened. All electrons are taken to have one mean free path λ, which isn't calculated. Correlations that make electrons heavier are left out."], "structure": {"cell": {"a": 4.899, "c": 24.11}, "sites": [["Hf", "3a", 0, 0, 0], ["Cu", "3b", 0, 0, 0.5], ["Cu", "6c", 0, 0, 0.3337], ["Cu", "18h", 0.1654, 0.8346, 0.2506], ["In", "6c", 0, 0, 0.139]], "relaxed_in": "r²SCAN", "starting_structure": "a calculated one from the Alexandria database"}, "values": {"plasma_frequency_eV": 4.38, "rms_fermi_velocity_1e5_m_per_s": 4.44, "resistivity_times_mean_free_path_1e-16_ohm_m2": 12.7, "lowest_plasma_frequency_eV": 4.17, "highest_plasma_frequency_eV": 4.48, "resistivity_times_mean_free_path_along_best_axis_1e-16_ohm_m2": 12.4, "resistivity_times_mean_free_path_along_worst_axis_1e-16_ohm_m2": 13.3}, "ground_state": {"method": "r²SCAN", "program": "dft", "energy_above_hull_meV_per_atom": 38, "magnetic_order": "none"}, "notes_on_the_results": {"notes": ["The plasma frequency is 4.48 eV in the ab plane and 4.17 along c, with a root mean square of 4.38. On their own k-mesh, these sums have 0.52 states per eV and atom at the Fermi level.", "The resistivity times λ is 12.4 × 10⁻¹⁶ Ω m² in the ab plane and 13.3 along c, with a harmonic mean of 12.7."]}, "run_times": {"this_property": ["r²SCAN single point with band energies (12 atoms, 256 k-points, bands at 58 k-points): 39 s on 4 vCPUs (Intel Xeon).", "r²SCAN single point with band energies, 12 runs (12 atoms, 256 k-points): from 12 s (bands at 132 k-points) to 30 s (bands at 620 k-points) on 16 vCPUs (AMD EPYC), summing to 4.6 min.", "BoltzTraP2, band interpolation and Boltzmann transport, 5 runs (12 atoms, 6 bands): from 6 s (58 irreducible k-points) to 41 s (2,480 irreducible k-points) on 4 vCPUs (AMD EPYC), summing to 74 s.", "Together these used 82 vCPU-minutes."]}}